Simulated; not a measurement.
{"formula": "Na2S", "space_group": "Fm-3m", "property": "a first look at the mean thermal expansion and, from orthorhombic up, each axis's", "method": {"name": "quasi-harmonic phonons in a learned potential, starting from the crystal as relaxed in r²SCAN", "program": "the learned potential PET-MAD", "settings": {"potential": "PET-MAD"}, "run_in": "PET-MAD", "by_quantity": ["bulk modulus: PET-MAD, Reuss's bound at 300 K, on a structure that the potential relaxed and DFT didn't", "Grüneisen parameter, linear thermal expansion: PET-MAD, quasi-harmonic to first order, on a structure that the potential relaxed and DFT didn't, at 300 K", "heat capacity: PET-MAD, quasi-harmonic to first order, at constant pressure, on a structure that the potential relaxed and DFT didn't, at 300 K"], "in_general": "The potential, not DFT, relaxes the crystal, whose phonons are calculated with it pulled and pushed. Grüneisen's relation gives the expansion, at the volume of 0 K. A potential's phonons can change erratically with strain. Which axis expands most is often wrong. The potential gives the forces and stresses. Our own scripts relax the crystal and take its compliance and force constants by finite differences, phonopy interpolates those, and the scripts sum over the modes.", "caveats": ["This first-order formula was chosen here over the full quasi-harmonic one because it matched measured expansions better, and this crystal may have been among those compared."]}, "values": {"mean_linear_thermal_expansion_at_300_K_by_a_learned_potential_in_10⁻⁶/K": 26.7, "mean_linear_thermal_expansion_from_300_to_1000_K_by_a_learned_potential_in_10⁻⁶/K": null, "mean_Grüneisen_parameter_at_300_K_by_a_learned_potential": 1.34, "thermal_pressure_coefficient_at_300_K_by_a_learned_potential_in_MPa/K": 2.24, "Reuss_bulk_modulus_at_300_K_by_a_learned_potential_in_GPa": "26.7 (and 28.9 at 0 K without vibrations)", "heat_capacity_at_constant_pressure_at_300_K_by_a_learned_potential_in_J/(K·mol_of_atoms)": 24.2, "thermal_expansion_along_a_at_300_K_by_a_learned_potential_in_10⁻⁶/K": 26.7, "thermal_expansion_along_b_at_300_K_by_a_learned_potential_in_10⁻⁶/K": 26.7, "thermal_expansion_along_c_at_300_K_by_a_learned_potential_in_10⁻⁶/K": 26.7}, "structure": {"cell": {"a": 6.511}, "sites": [["Na", "8c", 0.25, 0.25, 0.25], ["S", "4a", 0, 0, 0]], "relaxed_in": "r²SCAN", "starting_structure": "a measured one from the Crystallography Open Database"}, "notes_on_the_results": {"notes": ["Thermal expansion, quasi-harmonic to first order, in the learned potential PET-MAD, which learned r²SCAN. The potential itself relaxed the crystal, to 23.00 Å³ per atom, and every value here is for that structure, which DFT didn't relax. The phonons are on a dense mesh, with the crystal pulled and pushed a little. It leaves out electrons, spins, defects, melting and other changes of phase, and any anharmonicity beyond the modes' shift with strain.", "At 300 K the mean linear coefficient is 26.7 × 10⁻⁶/K. The mean coefficient is 16.7 at 100 K, 24.6 at 200 K, 27.5 at 400 K, 27.8 at 500 K and 28.2 at 700 K. By 1000 K its mean length has changed by over 1.7%, beyond which this first-order theory isn't trusted. At face value, and if the crystal stays solid, it gives an average of 28.0 from 300 to 1000 K, which isn't counted as a result. The modes and the stiffness are kept as at 0 K, so a real crystal's coefficient usually rises further when hot.", "At 300 K the coefficient is the mean Grüneisen parameter, 1.34, times the heat capacity, 1.68 J/(K cm³), over three times the bulk modulus, 28.0 GPa by Reuss's bound, all at the volume that zero-point motion gives at 0 K. The first two multiply to the thermal pressure coefficient, by which the pressure rises at fixed volume: 2.24 MPa/K.", "The lowest third of the modes, at 115 cm⁻¹ on average and with 75% of their kinetic energy on Na, have a Grüneisen parameter of 1.14, and add 7.8 × 10⁻⁶/K to the mean coefficient. For the middle third (177 cm⁻¹, 75% on Na) those are 1.19 and 8.0, and for the highest (228 cm⁻¹, 50% on Na) 1.70 and 10.9.", "Zero-point motion changes the static crystal's volume by +1.11%, and warming to 300 K by a further +1.63%. That takes the bulk modulus from the static crystal's 28.9 GPa to 26.7. The heat capacity at 300 K is 23.5 J/(K·mol of atoms) at constant volume, and 24.2 at constant pressure."]}, "run_times": {"this_calculation": ["The learned potential PET-MAD, relaxation (3 atoms): 10 s on 4 vCPUs (AMD EPYC).", "The learned potential PET-MAD, relaxation, and quasi-harmonic phonons in supercells (3-atom unit cell): 34 s on 4 vCPUs (AMD EPYC).", "Together these used 2.9 vCPU-minutes."]}}